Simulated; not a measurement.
{"formula": "Ti2AsSe6", "space_group": "C2/m", "property": "relaxed structure and formation energy", "method": {"name": "r²SCAN+rVV10", "program": "dft", "known_error": "On layered crystals in our tests, it missed measured formation enthalpies by 0.08 eV per atom and volumes by 1.9% on average. Its competing phases and elements may have used any of our builds. Put on one zero, their energies agreed within 0.13 meV per atom in nine of ten, but about one magnetic run in fifty ended in another state."}, "notes": ["A learned potential took the relaxation's first steps, and DFT finished it. No distortion of lower symmetry was looked for, except any that an order of spins or orbitals brings, so the crystal may be unstable against one.", "The hull is built from a list of measured and predicted phases of these elements, in the same method. Most of those were relaxed by a learned potential and then loosely by DFT, which in a few left the potential's cell as it was.", "In our tests the cohesive energies of 22 transition metals missed by 0.4 eV per atom on average, and a compound carries its elements' errors in proportion.", "The states at the Fermi level are averaged over about 0.1 eV.", "A label such as Se1 counts that element's sites, in the structure's order.", "The formation energy is relative to ω-Ti (lower in r²SCAN+rVV10 than its usual form), grey As and trigonal Se.", "Our list of phases has no other structure of this formula, so none was compared."], "values": {"formation_energy_eV_per_atom": -0.856, "energy_above_hull_meV_per_atom": 52, "cohesive_energy_eV_per_atom": 4.09, "band_gap_eV": 0.0, "states_at_fermi_level_per_eV_per_atom": 0.28, "unenhanced_sommerfeld_coefficient_mJ_per_K2_per_mol_of_atoms": 0.67, "density_g_per_cm3": 5.15, "volume_Å3_per_atom": 23.08, "magnetic_order": "none", "dimensions_of_bonding": 2, "is_polar": false, "nearest_neighbours_Å": {"Ti–Se": 2.54, "As–Se": 2.6}, "neighbours": {"Ti": "6 Se (3 at 2.54, 2 at 2.56 and 1 at 2.57 Å) [TiSe₆ octahedron, angles 87 to 94°]", "As": "6 Se (4 at 2.60 and 2 at 2.62 Å) [AsSe₆ octahedron, angles 85 to 95°]", "Se1": "2 Ti at 2.54 Å and 1 As at 2.62 Å", "Se2": "3 Ti (1 at 2.54 and 2 at 2.56 Å)", "Se3": "1 Ti at 2.57 Å and 2 As at 2.60 Å"}, "shortest_distances_of_other_pairs_Å": {"Ti–Ti": 3.49}, "lowest_mixture_of_other_formulas": [{"formula": "TiSe2", "space_group": "P-3m1", "share_of_atoms": 0.667, "formation_energy_eV_per_atom": -1.304, "structure_is_from": "the Materials Project"}, {"formula": "As2Se3", "space_group": "P2_1/c", "share_of_atoms": 0.278, "formation_energy_eV_per_atom": -0.137, "structure_is_from": "the Materials Project"}, {"formula": "Se", "share_of_atoms": 0.056}], "energy_above_that_mixture_meV_per_atom": 52}, "structure": {"cell": {"a": 16.515, "b": 3.524, "c": 7.403, "beta": 105.42}, "sites": [["Ti", "4i", 0.3299, 0, 0.6569], ["As", "2a", 0, 0, 0], ["Se", "4i", 0.1644, 0, 0.0928], ["Se", "4i", 0.1708, 0, 0.5942], ["Se", "4i", 0.4912, 0, 0.7373]], "relaxed_in": "r²SCAN+rVV10", "before_relaxation": {"source": "a calculated one from the Alexandria database", "space_group": "C2/m", "cell": {"a": 17.75, "b": 3.533, "c": 7.911, "beta": 110.79}, "sites": [["Ti", "4i", 0.3307, 0, 0.6546], ["As", "2a", 0, 0, 0], ["Se", "4i", 0.159, 0, 0.104], ["Se", "4i", 0.1776, 0, 0.5882], ["Se", "4i", 0.4839, 0, 0.7434]]}}, "notes_on_the_results": {"notes": ["Through its 6 Se, Ti shares edges with 4 Ti and 2 As. Through its 6 Se, As shares edges with 4 Ti and 2 As.", "The strongest bonds, judged by their lengths, form layers, and the shortest contact between those is Se–Se at 3.60 Å.", "No lower state came from starting with parallel spins."]}, "run_times": {"relaxation_and_ground_state": ["The learned potential PET-MAD, first guess at the structure, which DFT may not use (9 atoms): 15 s on 4 vCPUs (AMD EPYC).", "r²SCAN+rVV10 single point, 2 runs (9 atoms): 16 s (160 k-points, light settings) and 18 s (60 k-points, spin-polarised) on 4 vCPUs (AMD EPYC).", "r²SCAN+rVV10 single point, 2 runs (9 atoms, 160 k-points, spin-polarised, light settings): 6 to 9 s each on 16 vCPUs (AMD EPYC).", "r²SCAN+rVV10 relaxation, 2 runs (9 atoms): 19 s (192 k-points, 9 steps) and 22 s (450 k-points, 4 steps) on 16 vCPUs (AMD EPYC).", "r²SCAN+rVV10 single point with band energies (9 atoms, 240 k-points, bands at 333 k-points): 17 s on 16 vCPUs (AMD EPYC).", "Together these used 23 vCPU-minutes."]}}